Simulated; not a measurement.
{"formula": "MgZn4S5", "space_group": "P3m1", "property": "point defect", "of": {"defect": "Mg vacancy", "site": ["Mg", "1a", 0, 0, 0]}, "method": {"name": "r²SCAN supercell at one k-point, searched from several starting structures in PBEsol, corrected for its size, and set against HSE06's band edges", "program": "VASP 6.6.1, with our DFT code for the band edges and the permittivity, and pydefect 0.10.1 for the correction", "known_error": "This sort of defect wasn't checked systematically, but donors' levels deeper than 0.1 eV were 0.4 eV from measured ones on average, and anion vacancies' 0.6 eV; formation energies were 0.5 eV off for Schottky and Frenkel pairs, nearly all in halides, and a like calculation of neutral oxygen vacancies was 0.8 eV off."}, "notes": ["The remaining notes are on the crystal's structure and ground state.", "The gap in r²SCAN is typically 20 to 30% too narrow, by our tests."], "caution": "Some of these results are doubtful; see the notes after them.", "values": {"host_band_gap_eV": 3.45, "stable_charges": [2, 1, 0, -1, -2], "transition_levels": [{"charges": "+2/+1", "above_valence_band_eV": 0.55, "below_conduction_band_eV": 2.91}, {"charges": "+1/0", "above_valence_band_eV": 0.55, "below_conduction_band_eV": 2.9}, {"charges": "0/-1", "above_valence_band_eV": 0.64, "below_conduction_band_eV": 2.81}, {"charges": "-1/-2", "above_valence_band_eV": 1.29, "below_conduction_band_eV": 2.16}], "formation_energy_with_fermi_level_at_valence_band_top_eV": {"+2": 1.61, "+1": 2.16, "0": 2.71, "-1": 3.36, "-2": 4.64}, "formation_energy_with_fermi_level_in_mid_gap_eV": 1.19, "growth_for_these_energies": {"favours_the_defect": "most", "chemical_potentials_from_elements_at_0_K_eV": {"Mg": -3.35}, "in_equilibrium_with": ["the phases into which the crystal would decompose, in its place", "elemental S", "solid MgS from the Materials Project"]}, "opposite_growth": {"chemical_potentials_from_elements_at_0_K_eV": {"Mg": -1.39}, "in_equilibrium_with": ["the phases into which the crystal would decompose, in its place", "elemental Zn", "solid MgS from the Materials Project", "solid ZnS from the Materials Project"], "adds_to_formation_energy_eV": 1.96}, "unpaired_electrons": {"+2": 0, "+1": 1, "0": 0, "-1": 1, "-2": 0}, "capture_of_a_carrier": {"charge_before": -1, "captures": "electron", "zero_phonon_line_eV": 2.16, "relaxation_energy_eV": 0.36, "mean_phonon_energy_meV": 43, "huang_rhys_factor": 8.5, "classical_barrier_to_nonradiative_capture_eV": 2.23, "emission_peak_if_radiative_eV": 1.8, "emission_width_at_300_K_eV": 0.36}}, "structure": {"cell": {"a": 3.844, "c": 31.549}, "sites": [["Mg", "1a", 0, 0, 0], ["Mg", "1a", 0, 0, 0.2048], ["Zn", "1a", 0, 0, 0.4055], ["Zn", "1a", 0, 0, 0.6023], ["Zn", "1a", 0, 0, 0.7991], ["Zn", "1b", "1/3", "2/3", 0.1022], ["Zn", "1b", "1/3", "2/3", 0.3071], ["Zn", "1b", "1/3", "2/3", 0.5039], ["Zn", "1b", "1/3", "2/3", 0.7007], ["Zn", "1b", "1/3", "2/3", 0.8974], ["S", "1a", 0, 0, 0.1269], ["S", "1a", 0, 0, 0.3313], ["S", "1a", 0, 0, 0.5281], ["S", "1a", 0, 0, 0.725], ["S", "1a", 0, 0, 0.9221], ["S", "1b", "1/3", "2/3", 0.0283], ["S", "1b", "1/3", "2/3", 0.2331], ["S", "1b", "1/3", "2/3", 0.4297], ["S", "1b", "1/3", "2/3", 0.6266], ["S", "1b", "1/3", "2/3", 0.8233]], "relaxed_in": "r²SCAN", "starting_structure": "a calculated one from the Alexandria database"}, "ground_state": {"method": "r²SCAN", "program": "our DFT code", "energy_above_hull_meV_per_atom": 18, "magnetic_order": "none"}, "notes_on_the_results": {"notes": ["Charges from +2 to −2 were calculated, in a supercell of 180 atoms whose images lie 11.5 Å apart. There, at one mean-value k-point, away from Γ, VASP relaxed 23 defect structures with PBEsol, and then, with r²SCAN, the best at each charge that the defect held. A relaxation stops, often at its first step in the second functional, once it is predicted to gain under 4 meV more in the first or 8 meV in the second, and that gain is counted. One that runs out of steps may have up to 50 meV left. The size correction (after Kumagai and Oba) uses a static permittivity of 8.0 to 8.2 by axis. Of two sites it is on the one that is lowest at a charge of −2, by 0.05 eV in PBEsol. Its other charges were started only there, and on another site its levels may differ.", "Aligned by the mean electrostatic potential, HSE06's valence-band top lies 0.46 eV below r²SCAN's, and its conduction-band bottom 0.18 eV above r²SCAN's, whose gap is 2.81 eV with the supercell's settings. Unless it is said below, a deep level stays put while those edges move, so its depth changes by that edge's shift.", "At a charge of −2, its 4 nearest S (at first 2.39 to 2.46 Å away) move about 0.15 Å inwards. At a charge of −1, with one unpaired electron and 62% of the atoms' spin on two S, its 4 nearest S (at first 2.39 to 2.46 Å away) move about 0.15 Å inwards. At a charge of 0, one S atom nearby moves 1.6 Å towards the site, and then has 1 S at 2.12 Å and 2 Mg at 2.53 Å. At a charge of +1, with one unpaired electron and 48% of the atoms' spin on two S, one S atom nearby moves 1.6 Å towards the site, and then has 1 S at 2.12 Å and 2 Mg at 2.58 Å. At a charge of +2, one S atom nearby moves 2.1 Å, into the empty site, and then has 2 S at 2.09 Å.", "These energies put the crystal 18 meV per atom above its competing phases of other formulas, which is within the functional's error, so it is taken as level with them, which narrows the chemical potentials' range or fixes them.", "At a charge of −1 the defect can capture an electron from the conduction-band bottom, which frees 2.16 eV. The atoms then move, by 2.2 amu^½ Å in mass-weighted distance, and give 0.36 eV to phonons, so the emission peaks at 1.80 eV. Of that relaxation, 0.04 eV is the correction for the cell's size, mostly for the ions' polarisation beyond it. The motion and its forces are only those within the cell. By the forces that set off that motion, the phonons' mean energy is 43 meV, and so the Huang–Rhys factor is 8.5. That makes the band 0.29 eV wide at half its height in the cold, and 0.36 eV at 300 K. The two states' parabolas cross 2.2 eV up, which is the classical barrier to capture without light. Any error in HSE06's gap passes into these energies. Stiff modes rule the phonons' mean energy, so the Huang–Rhys factor is a lower bound. In our tests in GaN, this method's emission peaks were 0.15 to 0.9 eV too low.", "At a charge of +2 at least one starting structure didn't settle, or rearranged the whole cell, and is left out. At a charge of 0 or above, the vacancy's holes can bond the anions around it in many ways. So further starting structures brought those anions together, or moved one towards the empty site. The most promising new structures, if any, were also relaxed in r²SCAN, and count where it finds them clearly lower. A still lower one isn't ruled out.", "With the Fermi level less than 1.13 eV below the conduction-band bottom its energy is below zero, so it would form until it had pushed the Fermi level back.", "The charges +1 and 0 are stable by 0.05 eV at most, which is within this method's error, so they may not all be stable. Only the nearest neighbours are listed, so longer bonds may be left out. HSE06 often makes so wide a gap too narrow, by a few tenths of an eV or, in the widest, by over 2 eV, so levels may lie further from one edge or both than is given, and one just inside the true gap may be missed. The edges' error also passes into the formation energies of charged states, and of those with a shallow or localised carrier."]}, "run_times": {"this_property": ["Our DFT code, r²SCAN single point (20 atoms, 36 k-points): 17 s on 4 vCPUs (AMD EPYC).", "Our DFT code, HSE06 single point (20 atoms, 36 k-points): 94 s on 16 vCPUs (AMD EPYC).", "Our DFT code, r²SCAN single point with band energies (20 atoms, 64 k-points, bands at 4 k-points): 37 s on 4 vCPUs (AMD EPYC).", "Our DFT code, r²SCAN DFPT Γ-point phonons, permittivity and Born charges with their ground state (20 atoms, 49 k-points, further k-points of its own for the field's response): 2.1 min on 16 vCPUs (AMD EPYC).", "pydefect, finite-size charge corrections, 23 runs: 2 to 5 s each on 4 vCPUs (AMD EPYC), summing to 84 s.", "Its runs, timed or not, include those on the perfect crystal, and any on an element, but not those behind its hull of competing phases."]}}